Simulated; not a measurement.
{"formula": "Sb2Te3", "space_group": "R-3m", "property": "orbital make-up of the electronic states", "method": {"name": "r²SCAN+rVV10, with Löwdin's projections of the states", "program": "our DFT code", "known_error": "In our tests on 61 crystals, our DFT code and VASP agreed within 0.05 eV on a centre and 1 point on a share nine times in ten, but another choice of orbitals often changes a share by 10 to 60% of itself, and typically moves a centre by 0.1 eV, or by 0.3 for an early metal's d and 0.7 for a metal's p."}, "notes": ["Our DFT code projects the states on free atoms' orbitals, made orthogonal by Löwdin's method, and our own script averages over energy, so counts and shares are approximate.", "A shell's centre is the mean energy of the middle 80% of its filled states, over all its element's atoms, and its marks are the means around their 10% and 90% points. Its count includes its share of the bonds, so a formally empty shell has one too.", "Energies are from the valence-band top, and states are counted down to −17 eV. A shell may have gaps between its marks, so its centre is a mean and needn't be a level. Weight in a distant band can pull a mark far out, and the centre too.", "The shares of the highest filled and the lowest empty state are means over any states that are degenerate with them. Those within 0.3 eV can differ, since a flatter band nearby can outweigh that state.", "The rest of the states lies in shells that aren't named, such as most elements' outer s, or in no orbital, as between the atoms.", "These states are calculated without spin–orbit coupling, which would split Sb 5p and Te 5p, and could mix or swap the make-up of the band edges.", "The remaining notes are on the crystal's structure and ground state.", "The ground state's two gaps alone don't show whether spin–orbit coupling has inverted the bands.", "Without spin–orbit coupling, a narrow gap in r²SCAN+rVV10 of a compound of Sb, Te, Hg or Tl can be too wide as well as too narrow.", "With spin–orbit coupling a gap in r²SCAN+rVV10 is usually too narrow, unless the bands are inverted, so it needn't be nearer the real one than the gap without."], "caution": "The crystal's structure or ground state is in some doubt; see the notes after the results.", "values": {"filled_shells": {"Sb 5s": {"electrons_per_atom": 1.9, "centre_eV": -9.21, "lower_mark_eV": -12.7, "upper_mark_eV": -2.3}, "Sb 5p": {"electrons_per_atom": 2.8, "centre_eV": null, "lower_mark_eV": null, "upper_mark_eV": -2.2}, "Te 5s": {"electrons_per_atom": 1.9, "centre_eV": -11.42, "lower_mark_eV": -12.9, "upper_mark_eV": -7.2}, "Te 5p": {"electrons_per_atom": 4.3, "centre_eV": -2.92, "lower_mark_eV": -6.2, "upper_mark_eV": -1.0}}, "shares_within_0.3_eV_of_the_valence_band_top_percent": {"Te 5p": 72, "Sb 5s": 15, "Sb 5p": 8, "Te 5s": 2, "the rest": 3}, "shares_within_0.3_eV_of_the_conduction_band_bottom_percent": {"Sb 5p": 61, "Te 5p": 27, "Te 5s": 6, "Sb 5s": 1, "the rest": 4}, "shares_of_the_highest_filled_state_percent": {"Te 5p": 76, "Sb 5s": 19, "the rest": 5}, "shares_of_the_lowest_empty_state_percent": {"Sb 5p": 68, "Te 5s": 22, "Te 5p": 6, "Sb 5s": 1, "the rest": 4}}, "structure": {"cell": {"a": 4.284, "c": 31}, "sites": [["Sb", "6c", 0, 0, 0.3971], ["Te", "3a", 0, 0, 0], ["Te", "6c", 0, 0, 0.2148]], "relaxed_in": "r²SCAN+rVV10", "starting_structure": "a measured one from the Crystallography Open Database"}, "ground_state": {"method": "r²SCAN+rVV10", "program": "our DFT code", "energy_above_hull_meV_per_atom": 0, "magnetic_order": "none"}, "notes_on_the_results": {"notes": ["Part of Sb 5p lies far down, among the s bands, which pull its lower mark down to −9.6 eV, and can pull its centre too, which comes out at −4.18 eV, so neither is given as a value.", "The remaining notes are on the crystal's structure and ground state.", "Learned potentials relaxed some other structures of this formula and put them higher, and DFT didn't calculate them, so one may still be lower."]}, "run_times": {"this_property": ["Our DFT code, r²SCAN+rVV10 single point with density of states (5 atoms, 8×8×8 k-mesh, 15×15×15 k-mesh for the density of states): 26 s on 16 vCPUs (Intel Xeon)."]}}